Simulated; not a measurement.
{"fragment": "Cu(CH3CH(CH3)NC(CH2)NCH(CH3)CH3)", "formula": "CuC8H16N2", "face": "η₂-CuAl(001)", "about": "Part of a network of reactions for the thermal atomic layer deposition of CuAl on itself. The slab was cut from the crystal at rev-vdW-DF2's lattice (a = 12.064, b = 4.085, c = 6.914 Å), and is 11.3 Å thick, with its lowest 70% of atoms held and Al and Cu outermost. That cell is monoclinic, with β = 124.9°. In rev-vdW-DF2 it had the lowest surface energy of 43 endings of 6 low-index faces that aren't polar, each in its smallest cell, at chemical potentials midway between those of the film's equilibria with its two neighbouring solids. In rev-vdW-DF2's tests of this slab with Cl, CO and an adatom, a finer k-mesh than the energies' moved an energy of adsorption by up to 0.02 eV (1.6%), a wider cell (where the site was the same) by 0.01 eV (1.1%), and more held layers by 0.05 eV (3.6%), where the percentages are of those energies' mean size. The film is taken to be this form of the crystal, though it may grow in another, or be amorphous.", "method": "Plane-wave PAW DFT. rev-vdW-DF2 made the structures and vibrations, from starts that learned potentials proposed, and r²SCAN+rVV10, optB88-vdW and RPBE are single points on those structures. optB88-vdW is close kin to rev-vdW-DF2, so their agreement shows little, and RPBE has no dispersion, so it binds large fragments too weakly. A star marks what is adsorbed. Each fragment is alone in its cell on a clean face, where a film that grows is crowded and rough. Energies are electronic, with no zero-point energy unless they say so. The slab is Al72Cu66, with its lowest 96 atoms held, in a cell of 1.48 nm² by 30 Å, with a dipole correction. Its k-mesh is 2×2 shifted for structures and 3×3 shifted for energies, which are extrapolated from a Gaussian smearing of 0.2 eV. Each energy had a search for lower electronic states. rev-vdW-DF2's also tested for a magnet, and the other methods have spin only where it found one. Free molecules and solids were relaxed in rev-vdW-DF2 too, in cells and meshes of their own, and each method has one cutoff for them and the slab. Atoms count as bonded within 1.22 times the sum of their covalent radii plus 0.1 Å, and hollows of different stacking aren't told apart. Wavenumbers are with the slab held still, so by the reduced mass the stretch of a bond to one of its atoms is too low, by up to about half where that atom is much the lighter.", "search": "The learned potential PET-MAD relaxed 112 starts, which were made by docking it at random sites. It then tried 96 changes to the lowest. Another learned potential relaxed 144 more starts. DFT relaxed 4 of the proposed structures.", "known_errors": ["Against 9 binding energies of H, O and small molecules on Ru, Rh and Ir, derived from measurements, the mean absolute error was 0.33 eV (29% of the mean size) in rev-vdW-DF2, 0.49 (43%) in r²SCAN+rVV10, 0.33 (29%) in optB88-vdW and 0.29 (25%) in RPBE. In rev-vdW-DF2, all of them were too strong. RPBE's error is mostly that of NH₃ and two alkanes, which it binds too weakly or not at all. In rev-vdW-DF2, 7 differences between them of over 0.2 eV (0.61 on average) were 25% off, and 100% had the right sign. So rev-vdW-DF2 missed our pass mark (0.2 eV and 25%, with differences under 50% off and 85% right in sign). Trends between faces are barely tested. No measured case had a halogen, a precursor or a large ligand, or was on Mo or a compound.", "In all 26 whole reactions that were checked against tabulated enthalpies (of metal halides, carbonyls and RuO₄), all four methods put the way from the gaseous precursor to the film too far uphill, by a mean 1.6 to 1.9 eV a molecule (47% to 57% of the mean size). Their spread doesn't show this error, and how it's shared among the steps is unknown.", "A random 75 early fragments were searched again, about three times as hard and from another seed. In rev-vdW-DF2 that found a state over 0.1 eV lower (3% of a mean formation energy) in 6 of them, by at most 0.8 eV. The larger ones among them had had about 50 to 65 starts on PET-MAD, where later ones have 112."], "formation_energy_eV": {"reaction": "Cu(solid) + 8 CH4(g) + 2 NH3(g) → Cu(CH3CH(CH3)NC(CH2)NCH(CH3)CH3)* + 11 H2(g)", "rev-vdW-DF2": 5.64, "r²SCAN+rVV10": 6.61, "optB88-vdW": 5.32, "RPBE": 8.73, "range": "3.41 eV, 52% of their mean size (1.29 eV without RPBE)", "signs": "agree"}, "in_rev-vdW-DF2": {"bonded": "Cu to 2 Al and 2 Cu; C to 1 Al; N to 2 Al", "bonds_to_the_slab_Å": {"Cu1–Al(s)": [2.39, 2.43], "Cu1–Cu(s)": [2.53, 2.56], "C2–Al(s)": [2.14], "N6–Al(s)": [2.08, 2.09]}, "own_bonds_Å": {"C2–C5": 1.44, "C5–N6": 1.45, "N6–C7": 1.52, "C7–C9": 1.53, "C7–C13": 1.53, "Cu1–N17": 1.99, "C5–N17": 1.33, "N17–C18": 1.48, "C18–C20": 1.53, "C18–C24": 1.53}, "bader_charge_e": -1.87, "bader_charges_e": {"Cu1": -0.33, "C2": -0.51, "C5": 0.83, "N6": -1.43, "C7": 0.29, "C9": 0.01, "C13": 0.02, "N17": -1.1, "C18": 0.34, "C20": 0.01, "C24": 0.03}, "work_function_eV": {"clean": 4.1, "with_it": 3.47}, "d_band_centre_of_the_bonded_atoms_when_clean_eV": -3.42, "largest_move_of_a_slab_atom_Å": 0.63, "wavenumbers_cm-1": "52 68 73 83 96 101 122 144 147 176 184 222 227 234 246 257 264 297 325 360 393 397 440 469 488 594 626 660 722 794 833 862 889 900 903 912 922 932 945 1044 1094 1103 1115 1117 1151 1154 1213 1280 1302 1320 1341 1343 1348 1363 1367 1404 1422 1427 1428 1430 1441 1443 1447 1455 1461 2816 2890 2916 2925 2932 2943 2979 2988 2996 2998 3001 3008 3010 3021 3023 3075", "poses_and_their_eV_above_it_on_the_structures_mesh": [["Cu to 2 Al and 2 Cu; C to 1 Al; N to 2 Al", 0.0], ["Cu to 3 Al and 3 Cu; C to 1 Al; N to 1 Al (×2)", 0.17], ["Cu to 3 Al and 2 Cu; N to 1 Al (×2)", 0.22], ["Cu to 3 Al and 2 Cu; N to 1 Al (×2)", 0.23]], "structure_Å": "Cu1 0.00 0.00 1.67; C2 -3.19 2.50 2.18; H3 -4.29 2.43 2.13; H4 -2.86 3.29 2.86; C5 -2.51 1.23 2.29; N6 -3.14 0.09 1.65; C7 -3.67 -0.91 2.67; H8 -4.24 -1.63 2.05; C9 -2.61 -1.70 3.42; H10 -2.03 -1.06 4.11; H11 -1.89 -2.17 2.73; H12 -3.09 -2.50 4.00; C13 -4.66 -0.25 3.63; H14 -5.15 -1.02 4.25; H15 -5.45 0.29 3.08; H16 -4.16 0.47 4.30; N17 -1.29 1.05 2.77; C18 -0.69 2.12 3.60; H19 -0.83 3.10 3.09; C20 0.81 1.88 3.74; H21 1.00 0.90 4.20; H22 1.26 2.65 4.39; H23 1.32 1.92 2.76; C24 -1.36 2.15 4.97; H25 -2.45 2.31 4.90; H26 -0.94 2.96 5.59; H27 -1.19 1.20 5.50; Al(s) 1.67 0.35 -0.07; Cu(s) 0.67 -1.92 0.12; Cu(s) -0.48 1.68 -0.17; Al(s) -1.79 -0.63 0.22; Al(s) -2.62 3.17 0.22; Al(s) -4.56 0.35 0.15"}, "run_times": ["a search for a fragment's poses with the learned potential PET-MAD (165 atoms): 2,644 s on 16 vCPUs (Intel Xeon).", "relaxations with a learned potential, and not DFT (165 atoms): 47 s on one shared H100.", "rev-vdW-DF2 relaxation of a slab, 5 runs (138 to 165 atoms): 83 to 473 s each on 16 vCPUs (AMD EPYC, Intel Xeon).", "rev-vdW-DF2 single point on a slab, with a search for lower electronic states, 2 runs (138 atoms): 58 to 892 s each on 16 vCPUs (AMD EPYC, Intel Xeon).", "r²SCAN+rVV10 single point on a slab, with a search for lower electronic states, 2 runs (138 to 165 atoms): 311 to 325 s each on 16 vCPUs (AMD EPYC).", "optB88-vdW single point on a slab, with a search for lower electronic states, 2 runs (138 to 165 atoms): 173 to 238 s each on 16 vCPUs (Intel Xeon).", "RPBE single point on a slab, with a search for lower electronic states, 2 runs (138 to 165 atoms): 106 to 166 s each on 16 vCPUs (AMD EPYC, Intel Xeon).", "a run of the DFT code that needed more memory (165 atoms): 963 s on 16 vCPUs (AMD EPYC).", "rev-vdW-DF2 single point on a slab, with a search for lower electronic states (165 atoms): 288 s on 32 vCPUs (AMD EPYC).", "rev-vdW-DF2 force constants of an adsorbate by finite differences in the DFT code, 5 runs (165 atoms): 1,167 to 2,146 s each on 16 vCPUs (AMD EPYC, Intel Xeon)."]}